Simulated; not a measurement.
{"formula": "La3Ru", "space_group": "Pnma", "property": "phonon spectrum", "method": {"name": "harmonic phonons by finite displacements in r²SCAN", "program": "The DFT code for the forces and phonopy 4.13 for the interpolation, with our own scripts for the force constants and sums", "known_error": "In our tests on crystals that r²SCAN makes metals without moments, the entropy at 298 K was typically 2% from the measured one and at worst 13% too low (13 crystals), the highest optical frequency at Γ, without any longitudinal shift, typically 4% and at worst 14% (14), and the zone's boundary wasn't tested."}, "notes": ["The force constants are from frozen waves at 8 distinct wavevectors, on a superlattice that is at least 13 Å across. The softest waves were calculated again with more k-points.", "The electrons are smeared by 0.15 eV, which weakens any anomaly that comes from the Fermi surface.", "The sums over the modes are given whether or not the crystal survives to each temperature, and leave out anharmonicity, thermal expansion and the electrons' part.", "The k-points can move a metal's low modes far: in our tests a denser mesh raised one by half in one metal, and made a large imaginary one real in another.", "An instability that the Fermi surface causes between the calculated wavevectors could be missed, as could a weak one to a uniform strain.", "The Debye temperature is that of a Debye spectrum with the same mean frequency, and can lie far from the usual one, which rests on the sound waves.", "The dispersion's lines are in the reciprocal axes of the conventional cell, and run from Γ up to the wave that doubles the primitive cell. A point with * is interpolated, which is least sure for the lowest branches, and can make a real mode imaginary.", "Wavevectors q are in the reciprocal axes of the conventional cell."], "structure": {"cell": {"a": 7.256, "b": 10.032, "c": 6.846}, "sites": [["La", "4c", 0.0735, 0.25, 0.1301], ["La", "8d", 0.1567, 0.0652, 0.672], ["Ru", "4c", 0.3733, 0.25, 0.9517]], "relaxed_in": "r²SCAN", "starting_structure": "a calculated one from the Materials Project"}, "values": {"has_imaginary_modes": false, "highest_frequency_cm-1": 146, "optical_frequencies_at_gamma_cm-1": [31, 41, 42, 42, 43, 45, 46, 47, 48, 52, 53, 56, 60, 61, 63, 63, 66, 66, 69, 71, 80, 81, 82, 83, 86, 86, 88, 88, 90, 91, 91, 94, 95, 98, 98, 100, 101, 103, 104, 110, 112, 125, 126, 139, 143], "frequencies_at_zone_boundary_cm-1": {"q = (0, 1/2, 0)": [21, 21, 24, 24, 40, 40, 46, 46, 47, 47, 52, 52, 55, 55, 58, 58, 59, 59, 61, 61, 70, 70, 71, 71, 74, 74, 82, 82, 86, 86, 90, 90, 91, 91, 94, 94, 98, 98, 105, 105, 105, 105, 112, 112, 127, 127, 140, 140], "q = (0, 1/2, 1/2)": [24, 24, 26, 26, 38, 38, 45, 45, 49, 49, 55, 55, 58, 58, 59, 59, 64, 64, 65, 65, 72, 72, 74, 74, 79, 79, 80, 80, 86, 86, 89, 89, 92, 92, 92, 92, 94, 94, 107, 107, 107, 107, 111, 111, 126, 126, 142, 142], "q = (0, 0, 1/2)": [26, 26, 31, 31, 41, 41, 44, 44, 47, 47, 50, 50, 55, 55, 60, 60, 63, 63, 65, 65, 71, 71, 74, 74, 77, 77, 79, 79, 85, 85, 92, 92, 92, 92, 96, 96, 98, 98, 101, 101, 108, 108, 108, 108, 125, 125, 142, 142], "q = (1/2, 0, 0)": [27, 27, 30, 30, 41, 41, 42, 42, 48, 48, 48, 48, 57, 57, 58, 58, 62, 62, 63, 63, 71, 71, 72, 72, 76, 76, 81, 81, 83, 83, 87, 87, 90, 90, 95, 95, 100, 100, 101, 101, 104, 104, 112, 112, 123, 123, 140, 140], "q = (1/2, 0, 1/2)": [30, 30, 42, 42, 42, 42, 45, 45, 48, 48, 52, 52, 54, 54, 58, 58, 65, 65, 65, 65, 72, 72, 73, 73, 74, 74, 87, 87, 90, 90, 91, 91, 92, 92, 93, 93, 96, 96, 102, 102, 103, 103, 107, 107, 126, 126, 140, 140], "q = (1/2, 1/2, 0)": [30, 30, 30, 30, 39, 39, 39, 39, 54, 54, 54, 54, 56, 56, 56, 56, 66, 66, 66, 66, 70, 70, 70, 70, 75, 75, 75, 75, 87, 87, 87, 87, 91, 91, 91, 91, 100, 100, 100, 100, 106, 106, 106, 106, 133, 133, 133, 133], "q = (1/2, 1/2, 1/2)": [37, 37, 37, 37, 43, 43, 43, 43, 50, 50, 50, 50, 58, 58, 58, 58, 62, 62, 62, 62, 73, 73, 73, 73, 81, 81, 81, 81, 87, 87, 87, 87, 95, 95, 95, 95, 101, 101, 101, 101, 104, 104, 104, 104, 133, 133, 133, 133]}, "dispersion_cm-1": {"(ζ, 0, 0)": {"ζ = 0": [0, 0, 0, 31, 41, 42, 42, 43, 45, 46, 47, 48, 52, 53, 56, 60, 61, 63, 63, 66, 66, 69, 71, 80, 81, 82, 83, 86, 86, 88, 88, 90, 91, 91, 94, 95, 97, 98, 100, 101, 103, 104, 110, 112, 125, 126, 139, 143], "ζ = 1/4*": [16, 16, 29, 30, 39, 41, 42, 43, 45, 46, 49, 50, 51, 52, 56, 57, 58, 63, 65, 68, 68, 68, 75, 77, 79, 80, 81, 82, 87, 87, 87, 90, 91, 92, 92, 94, 97, 99, 101, 103, 104, 105, 107, 114, 125, 128, 132, 146], "ζ = 1/2": [27, 27, 30, 30, 41, 41, 42, 42, 48, 48, 48, 48, 57, 57, 58, 58, 62, 62, 63, 63, 71, 71, 72, 72, 76, 76, 81, 81, 83, 83, 87, 87, 90, 90, 95, 95, 100, 100, 101, 101, 104, 104, 112, 112, 123, 123, 140, 140]}, "(0, ζ, 0)": {"ζ = 0": [0, 0, 0, 31, 41, 42, 42, 43, 45, 46, 47, 48, 52, 53, 56, 60, 61, 63, 63, 66, 66, 69, 71, 80, 81, 82, 83, 86, 86, 88, 88, 90, 91, 91, 94, 95, 97, 98, 100, 101, 103, 104, 110, 112, 125, 126, 139, 143], "ζ = 1/4*": [10, 11, 23, 32, 35, 36, 45, 47, 48, 48, 50, 51, 52, 54, 56, 57, 60, 61, 62, 65, 67, 68, 71, 77, 78, 79, 82, 84, 86, 88, 90, 91, 91, 92, 93, 96, 96, 96, 102, 104, 105, 106, 109, 113, 126, 127, 139, 142], "ζ = 1/2": [21, 21, 24, 24, 40, 40, 46, 46, 47, 47, 52, 52, 55, 55, 58, 58, 59, 59, 61, 61, 70, 70, 71, 71, 74, 74, 82, 82, 86, 86, 90, 90, 91, 91, 94, 94, 98, 98, 105, 105, 105, 105, 112, 112, 127, 127, 140, 140]}, "(0, 0, ζ)": {"ζ = 0": [0, 0, 0, 31, 41, 42, 42, 43, 45, 46, 47, 48, 52, 53, 56, 60, 61, 63, 63, 66, 66, 69, 71, 80, 81, 82, 83, 86, 86, 88, 88, 90, 91, 91, 94, 95, 97, 98, 100, 101, 103, 104, 110, 112, 125, 126, 139, 143], "ζ = 1/4*": [16, 20, 33, 34, 36, 38, 40, 42, 45, 48, 49, 50, 51, 56, 57, 59, 61, 64, 67, 67, 68, 70, 73, 76, 78, 78, 81, 82, 86, 88, 90, 91, 92, 94, 94, 95, 97, 97, 100, 102, 103, 105, 110, 112, 126, 127, 138, 143], "ζ = 1/2": [26, 26, 31, 31, 41, 41, 44, 44, 47, 47, 50, 50, 55, 55, 60, 60, 63, 63, 65, 65, 71, 71, 74, 74, 77, 77, 79, 79, 85, 85, 92, 92, 92, 92, 96, 96, 98, 98, 101, 101, 108, 108, 108, 108, 125, 125, 142, 142]}}, "density_of_states": {"bin_width_cm-1": 10, "percent_of_modes": [0, 1, 4, 6, 10, 12, 11, 10, 11, 14, 11, 1, 4, 3, 2]}, "mean_frequency_cm-1": 76, "mean_frequency_by_element_cm-1": {"La": 77, "Ru": 73}, "debye_temperature_of_the_mean_frequency_K": 146, "widest_gap_cm-1": 8, "branch_groups": [{"branches": 44, "range_cm-1": [0, 115], "kinetic_energy_percent": {"La": 74, "Ru": 26}}, {"branches": 4, "range_cm-1": [123, 146], "kinetic_energy_percent": {"La": 88, "Ru": 12}}], "zero_point_energy_meV_per_atom": 14.1, "vibrational_free_energy_meV_per_atom": {"50 K": 12, "100 K": 2, "200 K": -35, "298 K": -83, "600 K": -277, "1000 K": -594}, "vibrational_entropy_J_per_K_mol_atoms": {"50 K": 12.3, "100 K": 26.2, "200 K": 42.4, "298 K": 52.2, "600 K": 69.5, "1000 K": 82.2}, "isochoric_heat_capacity_J_per_K_mol_atoms": {"50 K": 16.9, "100 K": 22.4, "200 K": 24.2, "298 K": 24.6, "600 K": 24.9, "1000 K": 24.9}, "isochoric_specific_heat_at_298_K_J_per_g_K": 0.19, "mean_on_site_force_constant_N_per_m": {"La": 56, "Ru": 36}, "rms_displacement_along_one_axis_at_298_K_Å": {"La": 0.131, "Ru": 0.155}, "rms_displacement_along_one_axis_at_0_K_Å": {"La": 0.044, "Ru": 0.052}, "rms_displacement_by_axis_at_298_K_Å": {"La": {"a": 0.129, "b": 0.13, "c": 0.133}, "Ru": {"a": 0.126, "b": 0.167, "c": 0.169}}}, "ground_state": {"method": "r²SCAN", "program": "dft", "energy_above_hull_meV_per_atom": 25, "magnetic_order": "none", "kind_of_order_is_decided_in_this_method": false}, "notes_on_the_results": {"notes": ["The zone's boundary is listed only where a wave doubles the cell. The softest mode there has 77% of its kinetic energy on La and 23% on Ru, and moves the atoms mostly along c."]}, "run_times": {"this_property": ["r²SCAN single point, 67 runs: from 23 s (16 atoms, 192 k-points) to 10 min (32 atoms, 256 k-points) on 16 vCPUs, summing to 4.1 h.", "phonopy, phonon spectrum and thermal properties from given force constants (16 atoms): 1 s on 4 vCPUs (AMD EPYC).", "phonopy, phonon density of states from given force constants (16 atoms): 1 s on 4 vCPUs (AMD EPYC).", "phonopy, phonon dispersion from given force constants (16 atoms): 1 s on 4 vCPUs (AMD EPYC).", "Together these used 66 vCPU-hours."]}}